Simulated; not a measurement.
{"formula": "C13H14FNO2S2Si", "space_group": "P-1", "property": "effective masses", "method": {"name": "r²SCAN+rVV10 without spin–orbit coupling or phonons, as the bare bands' conductivity masses, averaged over each edge's carriers at 300 K", "program": "The DFT code and BoltzTraP2 26.3.1"}, "notes": ["A carrier's mass is the harmonic mean over directions.", "The distance to the next band is the least at one k-point, among the states within 0.1 eV of the edge.", "A density-of-states mass gives the effective density of states at 300 K, and can lie under the conductivity mass where a band isn't parabolic.", "Values are capped at 50 mₑ. A heavier mass is only rough, and the interpolation's noise can make it far too light.", "Coordinates of k are in the reciprocal axes of the conventional cell.", "The remaining notes are on the crystal's structure and ground state.", "In a crystal of molecules, the gap in r²SCAN+rVV10 was typically 35 to 45% narrower than by G₀W₀ in our tests."], "values": {"electron_mass_mₑ": 46, "electron_masses_by_direction_mₑ": {"at 18° from [1−10]": 25, "at 20° from a": 48, "at 5° from the normal to the ab plane": "over 50"}, "electron_density_of_states_mass_mₑ": 11, "effective_density_of_conduction_states_at_300_K_per_cm3": 9.4e+20, "conduction_bottom_at": "zone-boundary point k = (0, 0, 0.5)", "distance_to_the_next_conduction_band_eV": 0.07, "hole_mass_mₑ": 12, "hole_masses_by_direction_mₑ": {"at 3° from a": 4.6, "along b": 45, "normal to the ab plane": "over 50"}, "hole_density_of_states_mass_mₑ": 8.9, "effective_density_of_valence_states_at_300_K_per_cm3": 6.7e+20, "valence_top_at": "zone-boundary point k = (0, 0, 0.5)", "distance_to_the_next_valence_band_eV": 0.1}, "structure": {"cell": {"a": 6.926, "b": 8.569, "c": 13.303, "alpha": 74.7, "beta": 75.69, "gamma": 87.06}, "sites": [["N", "2i", 0.1007, 0.3421, 0.1549], ["H", "2i", 0.0831, 0.8082, 0.1148], ["H", "2i", 0.0759, 0.1471, 0.6806], ["H", "2i", 0.1113, 0.9473, 0.7525], ["H", "2i", 0.1775, 0.2212, 0.9791], ["H", "2i", 0.1871, 0.3232, 0.4853], ["H", "2i", 0.1669, -0.0012, 0.6108], ["H", "2i", 0.3357, 0.6725, 0.4271], ["H", "2i", 0.3877, 0.8703, 0.1925], ["H", "2i", 0.3864, 0.2355, 0.8201], ["H", "2i", 0.4296, 0.7302, 0.0489], ["H", "2i", 0.3849, 0.0217, 0.8742], ["H", "2i", 0.4137, 0.3852, 0.5797], ["H", "2i", 0.4644, 0.7283, 0.5116], ["H", "2i", 0.4695, 0.3701, 0.1141], ["Si", "2i", 0.4317, 0.0997, 0.6756], ["C", "2i", 0.0032, 0.3989, 0.2337], ["C", "2i", 0.0284, 0.6838, 0.9026], ["C", "2i", 0.0245, 0.2547, 0.0069], ["C", "2i", 0.1215, 0.7614, 0.0442], ["C", "2i", 0.1432, 0.2751, 0.4254], ["C", "2i", 0.1729, 0.0423, 0.6801], ["C", "2i", 0.2295, 0.6431, 0.8641], ["C", "2i", 0.2818, 0.1621, 0.3864], ["C", "2i", 0.3193, 0.7179, 0.0062], ["C", "2i", 0.3768, 0.6599, 0.9156], ["C", "2i", 0.3994, 0.0631, 0.3581], ["C", "2i", 0.4552, 0.1223, 0.8077], ["C", "2i", 0.4803, 0.7114, 0.4314], ["O", "2i", 0.0186, 0.4384, 0.6268], ["O", "2i", 0.3198, 0.5182, 0.2633], ["S", "2i", 0.1213, 0.4604, 0.3205], ["S", "2i", 0.2508, 0.5734, 0.7513], ["F", "2i", 0.0471, 0.7896, 0.5317]], "relaxed_in": "r²SCAN+rVV10", "starting_structure": "a measured one from the Crystallography Open Database"}, "ground_state": {"method": "r²SCAN+rVV10", "program": "dft", "energy_above_hull_meV_per_atom": 390, "magnetic_order": "none"}, "notes_on_the_results": {"notes": ["Electrons, whose edge lies at the zone-boundary point k = (0, 0, 0.5): 25.4 mₑ at 18° from [1−10], 48.5 at 20° from a and 200 at 5° from the normal to the ab plane, with a harmonic mean of 46.2. Their density-of-states mass, with all bands and valleys, is 11.2 mₑ. At the edge's own wavevector, the next band lies 0.16 eV higher. Among the states within 0.1 eV of the edge, that vertical distance falls to about 0.07 eV.", "Holes, whose edge lies at the zone-boundary point k = (0, 0, 0.5): 4.57 mₑ at 3° from a, 45.4 along b and 770 normal to the ab plane, with a harmonic mean of 12.4. Their density-of-states mass, with all bands and valleys, is 8.91 mₑ. At the edge's own wavevector, the next band lies 0.28 eV lower. Among the states within 0.1 eV of the edge, that vertical distance falls to about 0.10 eV."], "on_the_method": {"known_error": "We have no test on crystals of molecules or on bands as narrow as its electrons' and holes', whose masses depend strongly on the functional, and whose real carriers often hop as small polarons."}}, "run_times": {"this_property": ["r²SCAN+rVV10 single point with band energies, 5 runs (68 atoms, 18 k-points): from 11 s (bands at 39 k-points) to 2.8 min (bands at 320 k-points) on 16 vCPUs, summing to 6.8 min.", "BoltzTraP2, band interpolation and Boltzmann transport (68 atoms, 5 bands, 292 irreducible k-points): 4 s on 4 vCPUs (AMD EPYC).", "Together these used 1.8 vCPU-hours."]}}